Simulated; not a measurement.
{"what": "The least recoil energy that knocks Zn off a surface, as in sputtering and in the ion step of plasma atomic layer etching", "surface": "hydroxylated wurtzite ZnO(0001), with 5.6 bridging OH per nm²", "kick": "It's given to the Zn atom, along the outward normal.", "series": "Other records change the material, its ending, the modifier, its coverage, the kicked atoms or the angle.", "method": "Born–Oppenheimer molecular dynamics in plane-wave PAW DFT, with r²SCAN in VASP, a cutoff of 400 eV and no dipole correction. It has Γ alone, Gaussian smearing of 0.08 eV, whose free energy it follows, and the PAW files H, O and Zn.", "search": "The kicked atoms are given one common velocity, and the rest start still, at 0 K. Velocity Verlet moves them on VASP's forces, with no thermostat and a time step that keeps each move under about 0.1 Å. As bonds stretch, the electrons are solved again from spin-polarised starts, and a lower state is taken. A trial near the threshold then goes back to about where that state became the lower. The energy that it still gains is added to the outward motion of the kicked atoms and their ligands. A trial ends once the leading atom has turned back, or has come clear, with whatever it carries, by 2.5 Å more than the covalent radii's sum and at least 4 Å, or by 0.8 Å less once it's over the whole slab and pulled by under 0.2 eV/Å. One that does neither in 1.6 ps or 700 steps, or that nears the slab's next image, counts as not leaving. One that is clear counts as leaving if it has energy to spare. That is its kinetic energy along the normal, less the binding that remains and the numerical drift of the total energy, of which a hot molecule, or one with atoms that weren't kicked, is charged only its rise's share. The binding comes from the slab and the fragment calculated apart, each neutral and as it stands. Kicks are tried until one that takes it off and one that doesn't lie within 6%. That assumes that a stronger kick never does less, which can fail where the atom runs into others or can take them with it. Where that seemed likely, a weaker kick was tried too.", "limits": "This is one site and one direction, and counts only the first flight. What leaves is taken to be neutral, and the electrons stay in their lowest state that was found. Their total spin is free to change, which a real flight may be too quick for, and would then cost more. There are no vibrations, which would spread the threshold, and no spin–orbit coupling, which would lower it for a heavy open-shell atom. It isn't the ion energy at which sputtering begins, since an ion passes on only part of its energy, and that has to be turned outwards.", "check_against_measurements": "Three thresholds in r²SCAN were checked against electron-beam damage. A threshold's largest part is the energy to free an atom, which was checked by 24 elements' cohesive energies, without zero-point or spin–orbit terms. In r²SCAN those are a mean of 0.36 eV (6%) off, and the differences between elements 0.51 eV (25%), of which 94% have the right sign. The three thresholds meet the marks that were set beforehand, and those differences miss theirs, of 20%. Neither check has a surface of this sort, so it's unchecked.", "slab": "Zn₄₈H₁₂O₅₄, over 108 Å². The slab was cut from the bulk crystal, with 4 bilayers, of which the lowest 2 are held. It has one OH for every two top Zn, at places that were sought with the learned potential PET-MAD and ranked in r²SCAN+rVV10. Its back has H on half of the O, which fills its bands. The slab is undoped, so the field of the crystal's spontaneous polarisation isn't screened by carriers. Its lattice is r²SCAN+rVV10's, from our DFT code. Its free atoms were relaxed in r²SCAN in VASP, to a largest force of 0.02 eV/Å.", "threshold_in_r²SCAN": {"eV": 12.0, "between_eV": [11.73, 12.24], "found": "as the middle of those two kicks, to within 2.1%", "the_Zn_leaves_just_above_it_as": "Zn(OH)"}, "the_kicked_atoms": {"about": "In r²SCAN, before the kick. Bonds are judged by distance, up to 1.25 times the covalent radii's sum, but none is counted between a compound's cations, and only one for an H on a non-metal. Bader's charges scatter by about 0.1 e between like atoms.", "kicked_mass_Da": 65.4, "depth_of_the_Zn_under_the_highest_atom_Å": 2.37, "bonds_to_the_rest_Å": {"Zn–O": [1.94, 1.94, 1.95, 2.11]}, "in_the_way": "Going straight, a kicked Zn would pass 1.56 Å from O 102. They're 2.11 Å apart at rest, and their covalent radii sum to 1.88. That atom is carried off too.", "Bader_charges_e": {"the_kicked_Zn": 1.27, "mean_of_the_atoms_that_hold_it": {"O": -1.28}}, "the_slab's_gap_on_these_k_points_eV": 1.56}, "frozen_removal_energy": {"about": "The energy to take the kicked atoms far away with every atom frozen, theirs and the slab's, as single points on the r²SCAN structure. The slab and the free atoms are each neutral, and each the lowest that a few starting spins led to. The other methods start from r²SCAN's electronic states, and only rVV10 has long-range dispersion. Nothing relaxes, so it's more than a desorption energy.", "eV": {"r²SCAN": 7.73, "r²SCAN+rVV10": 7.97, "PBEsol": 7.36, "RPBE": 5.8, "HSE06": 7.97}, "the_methods": "agree that it costs energy", "spread_eV": 2.17, "spread_%_of_r²SCAN's": 28.0, "moments_in_r²SCAN_μB": {"free Zn": 0, "the slab that is left": 2.0}}, "trials_in_r²SCAN": [{"kick_eV": 11.12, "outcome": "the Zn turned back", "after_fs": 272, "steps_calculated": 184, "highest_rise_Å": 3.87, "gained_by_changes_of_spin_state_eV": 0.03, "drift_of_the_total_energy_%_of_the_kick": 5.8}, {"kick_eV": 11.73, "outcome": "the Zn turned back", "after_fs": 277, "steps_calculated": 192, "highest_rise_Å": 4.1, "gained_by_changes_of_spin_state_eV": 0.04, "drift_of_the_total_energy_%_of_the_kick": 4.2}, {"kick_eV": 12.24, "outcome": "Zn(OH) leaves", "after_fs": 145, "steps_calculated": 103, "highest_rise_Å": 4.92, "kinetic_energy_along_the_normal_eV": 2.16, "binding_that_remains_eV": 0.13, "spare_eV": 1.94, "gained_by_changes_of_spin_state_eV": 0.03, "drift_of_the_total_energy_%_of_the_kick": 1.3}, {"kick_eV": 12.77, "outcome": "Zn(OH) leaves", "after_fs": 145, "steps_calculated": 103, "highest_rise_Å": 5.28, "kinetic_energy_along_the_normal_eV": 2.8, "binding_that_remains_eV": 0.07, "spare_eV": 2.63, "gained_by_changes_of_spin_state_eV": 0.03, "drift_of_the_total_energy_%_of_the_kick": 1.3}, {"kick_eV": 13.9, "outcome": "Zn(OH) leaves", "after_fs": 144, "steps_calculated": 103, "highest_rise_Å": 5.9, "kinetic_energy_along_the_normal_eV": 3.95, "binding_that_remains_eV": 0.02, "spare_eV": 3.83, "gained_by_changes_of_spin_state_eV": 0.04, "drift_of_the_total_energy_%_of_the_kick": 1.1}], "the_slowest_flight_that_left": {"about": "In r²SCAN, after the kick of 12.24 eV. The rise, the kinetic energy and the pull are along the normal, for the centre of mass of the kicked atoms with any ligands that hung on them, less any that have broken away. Their moment is that within the PAW spheres, which hold only part of it.", "columns": ["fs", "rise_Å", "kinetic_energy_eV", "the_cell's_potential_energy_eV", "pull_back_eV_per_Å", "moment_μB"], "rows": [[8.8, 0.52, 11.29, 0.92, 4.11, 0.0], [17.8, 1.01, 8.71, 2.68, 5.61, 0.0], [28.23, 1.5, 6.36, 4.2, 3.94, 0.0], [41.73, 2.04, 4.54, 6.36, 2.64, 0.14], [56.73, 2.55, 3.44, 7.43, 1.78, 0.24], [73.23, 3.04, 2.67, 8.08, 1.21, 0.28], [91.23, 3.53, 2.48, 8.56, -1.2, 0.33], [109.23, 4.04, 2.69, 8.38, 1.11, 0.29], [127.23, 4.51, 2.04, 8.73, 1.38, 0.26]], "hardest_pull_eV_per_Å": 5.83, "at_a_rise_of_Å": 0.94, "as_Zn(OH)_comes_clear": {"angle_from_the_normal_deg": 11, "kinetic_energy_of_its_sideways_motion_eV": 0.09, "kinetic_energy_of_its_rotation_and_vibration_eV": 0.55, "kinetic_energy_of_the_slab_eV": 1.48, "largest_move_of_an_atom_of_the_slab_Å": 1.85}}, "least_energy_of_a_particle_that_could_give_the_kick": {"about": "By the kinematics of one elastic head-on collision, from the r²SCAN threshold. They hold only for one direct hit from behind the atom, as by an electron that has crossed a thin foil, and aren't thresholds for a plasma's ions.", "an_ion_eV": {"He": 55.1, "Ne": 16.6, "Ar": 12.7, "Kr": 12.2, "Xe": 13.5}, "an_electron_keV": 280.0}, "tests_of_the_method": {"The frozen removal energy in r²SCAN on a shifted 2×2 mesh": {"eV": 7.8, "difference_eV": 0.07, "difference_%": 0.9}}, "structure": {"about": "In Å, with atoms counted from 0.", "cell": [[11.174, 0.0, 0.0], [-5.587, 9.677, 0.0], [0.0, 0.0, 25.7]], "symbols": ["H", "H", "H", "H", "H", "H", "O", "O", "O", "O", "O", "O", "O", "O", "O", "O", "O", "O", "Zn", "Zn", "Zn", "Zn", "Zn", "Zn", "Zn", "Zn", "Zn", "Zn", "Zn", "Zn", "O", "O", "O", "O", "O", "O", "O", "O", "O", "O", "O", "O", "Zn", "Zn", "Zn", "Zn", "Zn", "Zn", "Zn", "Zn", "Zn", "Zn", "Zn", "Zn", "O", "O", "O", "O", "O", "O", "O", "O", "O", "O", "O", "O", "Zn", "Zn", "Zn", "Zn", "Zn", "Zn", "Zn", "Zn", "Zn", "Zn", "Zn", "Zn", "O", "O", "O", "O", "O", "O", "O", "O", "O", "O", "O", "O", "Zn", "Zn", "Zn", "Zn", "Zn", "Zn", "Zn", "Zn", "Zn", "Zn", "Zn", "Zn", "O", "O", "O", "O", "O", "O", "H", "H", "H", "H", "H", "H"], "positions": [[0.863, 1.576, 2.0], [0.863, 8.027, 2.0], [6.45, 4.802, 2.0], [0.863, 4.802, 2.0], [6.45, 1.576, 2.0], [6.45, 8.027, 2.0], [0.86, 1.577, 2.964], [0.86, 8.028, 2.964], [6.447, 4.803, 2.964], [0.86, 4.803, 2.964], [6.447, 1.577, 2.964], [6.447, 8.029, 2.964], [-1.915, 9.648, 2.997], [3.672, 6.423, 2.997], [9.259, 3.197, 2.997], [3.672, 3.197, 2.997], [3.672, 9.648, 2.997], [-1.915, 6.423, 2.997], [-3.688, 9.642, 3.626], [1.898, 6.416, 3.626], [7.486, 3.19, 3.626], [1.898, 3.19, 3.626], [1.898, 9.642, 3.626], [-3.688, 6.416, 3.626], [-1.112, 8.036, 3.592], [4.475, 4.81, 3.592], [10.062, 1.585, 3.592], [4.475, 1.585, 3.592], [4.475, 8.036, 3.592], [-1.112, 4.81, 3.592], [-3.836, 9.63, 5.559], [1.752, 6.405, 5.559], [7.339, 3.179, 5.559], [1.752, 3.179, 5.559], [1.752, 9.63, 5.559], [7.339, 6.405, 5.559], [-0.981, 8.038, 5.586], [4.606, 4.812, 5.586], [10.193, 1.587, 5.586], [4.606, 1.587, 5.586], [4.606, 8.038, 5.586], [-0.981, 4.812, 5.586], [0.864, 1.565, 6.272], [0.864, 8.016, 6.272], [6.451, 4.79, 6.272], [0.864, 4.791, 6.272], [6.451, 1.565, 6.272], [6.451, 8.016, 6.272], [-1.949, 9.651, 6.166], [3.638, 6.425, 6.166], [9.225, 3.2, 6.166], [3.638, 3.2, 6.166], [3.638, 9.651, 6.166], [-1.949, 6.425, 6.166], [0.888, 1.566, 8.24], [0.89, 8.025, 8.238], [6.473, 4.793, 8.241], [0.885, 4.793, 8.24], [6.476, 1.566, 8.24], [6.478, 8.025, 8.238], [-2.002, 9.638, 8.139], [3.575, 6.419, 8.139], [9.167, 3.189, 8.136], [3.58, 3.19, 8.136], [3.585, 9.637, 8.138], [-2.012, 6.419, 8.139], [-3.802, 9.632, 8.989], [1.764, 6.411, 8.987], [7.37, 3.176, 8.983], [1.783, 3.176, 8.982], [1.786, 9.631, 8.988], [7.351, 6.411, 8.988], [-1.023, 8.025, 8.698], [4.551, 4.806, 8.691], [10.142, 1.578, 8.693], [4.556, 1.578, 8.693], [4.565, 8.024, 8.697], [-1.036, 4.806, 8.691], [-3.784, 9.645, 11.004], [1.806, 6.412, 10.999], [7.372, 3.187, 11.0], [1.785, 3.188, 10.998], [1.802, 9.644, 11.003], [7.392, 6.412, 11.001], [-1.031, 8.033, 10.632], [4.54, 4.8, 10.626], [10.121, 1.583, 10.626], [4.534, 1.586, 10.627], [4.557, 8.033, 10.631], [-1.049, 4.798, 10.627], [0.661, 1.582, 11.621], [0.695, 8.027, 11.619], [6.259, 4.798, 11.622], [0.672, 4.798, 11.622], [6.249, 1.582, 11.621], [6.282, 8.028, 11.62], [-1.859, 9.645, 11.33], [3.732, 6.42, 11.326], [9.288, 3.191, 11.33], [3.701, 3.195, 11.33], [3.726, 9.643, 11.33], [-1.856, 6.419, 11.326], [-0.303, 9.651, 12.75], [5.291, 6.416, 12.745], [-0.32, 3.192, 12.746], [-0.295, 6.416, 12.744], [5.265, 3.196, 12.748], [5.28, 9.647, 12.749], [-0.44, 9.656, 13.704], [5.154, 6.41, 13.7], [-0.447, 3.186, 13.702], [-0.432, 6.409, 13.698], [5.137, 3.197, 13.703], [5.142, 9.646, 13.704]], "held_atoms": [0, 1, 2, 3, 4, 5, 6, 7, 8, 9, 10, 11, 12, 13, 14, 15, 16, 17, 18, 19, 20, 21, 22, 23, 24, 25, 26, 27, 28, 29, 30, 31, 32, 33, 34, 35, 36, 37, 38, 39, 40, 41, 42, 43, 44, 45, 46, 47, 48, 49, 50, 51, 52, 53], "kicked_atoms": [96], "direction_of_the_kick": [0, 0, 1], "moves_of_over_0.2_Å_by_the_end_of_the_trial_at_12.24_eV": {"Zn 66": [0.06, 0.0, -0.35], "Zn 72": [0.01, 0.03, 0.24], "Zn 75": [0.01, -0.01, 0.25], "O 78": [-0.65, -0.01, 1.73], "O 87": [0.04, -0.01, 0.2], "Zn 90": [0.05, 0.1, 0.31], "Zn 95": [0.01, -0.09, 0.3], "Zn 96": [-0.52, -0.01, 4.92], "O 102": [-0.54, 0.02, 2.31], "O 105": [0.22, 0.02, 0.06], "O 106": [0.26, -0.03, 0.06], "O 107": [-0.75, 0.09, 0.43], "H 108": [0.41, -0.04, 1.88], "H 111": [0.37, 0.37, 0.01], "H 112": [0.43, -0.42, -0.01], "H 113": [-0.54, -0.38, 0.31]}}, "run_times": ["r²SCAN relaxation in VASP (114 atoms): 954 s on 32 vCPUs (AMD EPYC).", "single point in VASP (r²SCAN), 7 runs (111 to 114 atoms): 135 to 1,387 s each on 32 vCPUs (AMD EPYC, Intel Xeon).", "single points of a free atom or molecule in VASP, in several spin states (r²SCAN), 4 runs (1 to 3 atoms): 25 to 93 s each on 16 vCPUs (AMD EPYC, Intel Xeon).", "a leg of a r²SCAN trajectory in VASP, 18 runs (114 atoms): 184 to 5,840 s each on 32 vCPUs (AMD EPYC, Intel Xeon).", "single points in VASP (r²SCAN, r²SCAN+rVV10, PBEsol, RPBE), 2 runs (113 to 114 atoms): 260 to 816 s each on 32 vCPUs (AMD EPYC).", "single points of a free atom or molecule in VASP, in several spin states (r²SCAN, r²SCAN+rVV10, PBEsol, RPBE) (1 atoms): 69 s on 16 vCPUs (AMD EPYC).", "r²SCAN single point in VASP, with Bader's charges by critic2 (114 atoms): 136 s on 32 vCPUs (Intel Xeon).", "single points in VASP (r²SCAN, HSE06), 2 runs (113 to 114 atoms): 935 to 3,277 s each on 32 vCPUs (AMD EPYC).", "single points of a free atom or molecule in VASP, in several spin states (r²SCAN, HSE06) (1 atoms): 53 s on 16 vCPUs (AMD EPYC)."]}